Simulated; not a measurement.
{"formula": "Ca2B6O11", "space_group": "P2_1/c", "property": "Bader charges", "method": {"name": "r²SCAN, with Bader's analysis of the density", "program": "our DFT code", "known_error": "In our tests on over 100 crystals, our DFT code's and VASP's mean charges of an element differed by 0.01 e in the median, and by about 0.3 e at most, in perchlorates, where our DFT code's match a calculation with all the electrons."}, "notes": ["A Bader charge is not an oxidation state: in a salt it's usually smaller, and in an alloy it also counts how the atoms share the space.", "Our own script averages the atoms' charges, and gives any maximum of the density on a bond between two like atoms of a non-metal or metalloid to those atoms.", "The remaining notes are on the crystal's structure and ground state.", "The gap in r²SCAN is typically 20 to 30% too narrow, by our tests."], "values": {"mean_charges_e": {"Ca": 1.66, "B": 2.43, "O": -1.63}, "mean_basin_volumes_Å3": {"Ca": 11.9, "B": 1.3, "O": 13.9}}, "structure": {"cell": {"a": 8.568, "b": 10.724, "c": 8.631, "beta": 111.31}, "sites": [["Ca", "4e", 0.0251, 0.0085, 0.2814], ["Ca", "4e", 0.4157, 0.1615, 0.6406], ["B", "4e", 0.0092, 0.2495, 0.9881], ["B", "4e", 0.196, 0.237, 0.3073], ["B", "4e", 0.24, 0.6157, 0.6212], ["B", "4e", 0.2852, 0.6554, 0.1006], ["B", "4e", 0.287, 0.0635, 0.9599], ["B", "4e", 0.4163, 0.08, 0.267], ["O", "4e", 0.0709, 0.1988, 0.1543], ["O", "4e", 0.0803, 0.6527, 0.6261], ["O", "4e", 0.1142, 0.6351, 0.0287], ["O", "4e", 0.1437, 0.195, 0.4448], ["O", "4e", 0.2199, 0.5506, 0.463], ["O", "4e", 0.2239, 0.1241, 0.8075], ["O", "4e", 0.326, 0.5352, 0.7647], ["O", "4e", 0.3458, 0.7264, 0.6376], ["O", "4e", 0.362, 0.1803, 0.3462], ["O", "4e", 0.3983, 0.5582, 0.1378], ["O", "4e", 0.3997, 0.1189, 0.0959]], "relaxed_in": "r²SCAN", "starting_structure": "a calculated one from the Materials Project"}, "ground_state": {"method": "r²SCAN", "program": "our DFT code", "energy_above_hull_meV_per_atom": 0, "magnetic_order": "none"}, "run_times": {"this_property": ["Our DFT code, r²SCAN single point with Bader charges (76 atoms, 60 k-points): 68 s on 16 vCPUs (AMD EPYC)."]}}